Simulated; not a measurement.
{"formula": "AgBiSnSe4", "space_group": "Imma", "property": "band gap", "method": {"name": "HSE06, without phonons or spin–orbit coupling, but for the values that name the coupling", "program": "dft", "known_error": "In our tests on 80 compounds of Cu or Ag, HSE06 missed the measured gap by 0.35 eV on average, and was usually too narrow."}, "notes": ["The change that spin–orbit coupling makes to the gap is from HSE06 made self-consistent with it.", "Coordinates of k are in the reciprocal axes of the conventional cell.", "The remaining notes are on the crystal's structure and ground state.", "r²SCAN+rVV10 puts Cu's and Ag's filled d levels too high, so such a compound's gap is typically 0.6 to 1.1 eV too narrow, and can close."], "caution": "Some of these results are doubtful; see the notes after them.", "structure": {"cell": {"a": 8.159, "b": 8.252, "c": 11.492}, "sites": [["Ag", "4e", 0, 0.25, 0.6268], ["Bi", "4a", 0, 0, 0], ["Sn", "4c", 0.25, 0.25, 0.25], ["Se", "8h", 0, 0.023, 0.2544], ["Se", "8i", 0.2501, 0.25, 0.0164]], "relaxed_in": "r²SCAN+rVV10", "starting_structure": "a calculated one from the Alexandria database"}, "values": {"band_gap_eV": 0.22, "gap_type": "indirect", "valence_top_at": "zone-boundary point k = (0, 0, 1)", "conduction_bottom_at": "Γ", "least_direct_gap_eV": 0.73, "least_direct_gap_at": "Γ", "band_gap_with_spin_orbit_eV": 0.17, "least_direct_gap_with_spin_orbit_eV": 0.72}, "ground_state": {"method": "r²SCAN+rVV10", "program": "dft", "energy_above_hull_meV_per_atom": 39, "band_gap_eV": 0.0, "band_gap_with_spin_orbit_eV": 0.0, "magnetic_order": "none"}, "notes_on_the_results": {"notes": ["In so narrow a gap the coupling may have inverted the bands, which this calculation doesn't check."]}, "run_times": {"this_property": ["HSE06 single point with band energies, 7 runs (14 atoms): from 11 s (2×2×2 k-mesh, bands at 1 k-point) to 46 s (48 k-points, bands at 4 k-points) on 16 vCPUs (AMD EPYC), summing to 3.0 min.", "HSE06 single point, 3 runs (14 atoms): from 11 s (2×2×2 k-mesh) to 27 s (48 k-points) on 16 vCPUs (AMD EPYC), summing to 57 s.", "HSE06+SOC single point with band energies, 3 runs (14 atoms, 3×3×3 k-mesh): from 3.8 min (bands at 1 k-point) to 5.6 min (bands at 4 k-points) on 16 vCPUs (AMD EPYC), summing to 13 min.", "Together these used 4.6 vCPU-hours."]}}